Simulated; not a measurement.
{"formula": "CsTlTcCl6", "space_group": "P-31c", "property": "band gap", "method": {"name": "HSE06, without phonons or spin–orbit coupling", "program": "dft", "known_error": "In our one test on a magnet of a 4d or 5d metal HSE06's gap was about 2 eV wider than the measured one, and in 44 magnetic insulators of 3d metals it missed by 0.7 eV on average."}, "notes": ["Whether the gap is direct is judged in the zone of the magnetic cell, which is twice as large as the crystal's primitive cell and folds its bands.", "Excitations within a partly filled d shell can absorb light far below this gap.", "Spin–orbit coupling, which is left out, may change this gap.", "The remaining notes are on the crystal's structure and ground state.", "r²SCAN+rVV10 can choose the wrong magnetic order, or give one to a crystal that really has none."], "values": {"band_gap_eV": 2.97, "gap_type": "direct", "least_direct_gap_eV": 2.97, "band_gap_with_spin_orbit_eV": null}, "structure": {"cell": {"a": 7.722, "c": 11.583}, "sites": [["Cs", "2b", 0, 0, 0], ["Tl", "2c", "1/3", "2/3", 0.25], ["Tc", "2d", "2/3", "1/3", 0.25], ["Cl", "12i", 0.0794, 0.4214, 0.6323]], "relaxed_in": "r²SCAN+rVV10", "starting_structure": "a calculated one from the Alexandria database"}, "ground_state": {"method": "r²SCAN+rVV10", "program": "dft", "energy_above_hull_meV_per_atom": 118, "band_gap_eV": 1.97, "band_gap_with_spin_orbit_eV": 1.93, "magnetic_order": "antiferromagnetic"}, "notes_on_the_results": {"notes": ["HSE06 with spin–orbit coupling isn't set up here for magnets. The change that the coupling makes in r²SCAN+rVV10 would leave a gap of 2.93 eV, but what it does to this partly filled shell there needn't hold in HSE06."]}, "run_times": {"this_property": ["HSE06 single point with band energies (36 atoms, 4 k-points, bands at 7 k-points, spin-polarised): 3.9 min on 32 vCPUs (Intel Xeon)."]}}